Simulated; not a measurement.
{"formula": "Sn3GeO8", "space_group": "Immm", "property": "relaxed structure and formation energy", "method": {"name": "r²SCAN", "program": "dft", "known_error": "On oxides and halides in our tests, it missed measured formation enthalpies by 0.07 eV per atom and volumes by 1% on average. Its competing phases and elements may have used one too. Put on one zero, their energies agreed within 0.13 meV per atom in nine of ten, but about one magnetic run in fifty ended in another state."}, "notes": ["A learned potential took the relaxation's first steps, and DFT finished it. No distortion of lower symmetry was looked for, except any that an order of spins or orbitals brings, so the crystal may be unstable against one.", "The values with spin–orbit coupling rest on a further run, with no atom moved. All the others leave it out.", "The hull is built from a list of measured and predicted phases of these elements, in the same method. Most of those were relaxed by a learned potential and then loosely by DFT, which in a few left the potential's cell as it was.", "A label such as Sn1 counts that element's sites, in the structure's order.", "The formation energy is relative to grey Sn, diamond Ge and O₂ molecules.", "Our list of phases has no other structure of this formula, so none was compared.", "The gap of an oxide of Zn, Cd, In or tetravalent Sn in r²SCAN is often half the real one."], "values": {"formation_energy_eV_per_atom": -1.821, "energy_above_hull_meV_per_atom": 35, "cohesive_energy_eV_per_atom": 4.85, "band_gap_eV": 1.77, "gap_is_direct": true, "least_direct_gap_eV": 1.77, "density_g_per_cm3": 6.77, "volume_Å3_per_atom": 11.38, "magnetic_order": "none", "formation_energy_with_spin_orbit_eV_per_atom": -1.815, "band_gap_with_spin_orbit_eV": 1.78, "least_direct_gap_with_spin_orbit_eV": 1.78, "dimensions_of_bonding": 3, "is_polar": false, "nearest_neighbours_Å": {"Ge–O": 1.91, "Sn–O": 2.0}, "neighbours": {"Sn1": "6 O (2 at 2.00 and 4 at 2.08 Å) [SnO₆ octahedron, angles 73 to 107°]", "Sn2": "6 O (2 at 2.03, 2 at 2.06 and 2 at 2.07 Å) [SnO₆ octahedron, angles 80 to 99°]", "Ge": "6 O (4 at 1.91 and 2 at 1.96 Å) [GeO₆ octahedron, angles 81 to 99°]", "O1": "3 Sn (1 at 2.00 and 2 at 2.03 Å)", "O2": "1 Ge at 1.96 Å and 2 Sn at 2.06 Å", "O3": "1 Ge at 1.91 Å and 2 Sn at 2.07 and 2.08 Å"}, "shortest_distances_of_other_pairs_Å": {"Sn–Sn": 3.11, "Sn–Ge": 3.12}, "lowest_mixture_of_other_formulas": [{"formula": "SnO2", "space_group": "P4_2/mnm", "share_of_atoms": 0.75, "formation_energy_eV_per_atom": -1.869, "structure_is_from": "the Materials Project"}, {"formula": "GeO2", "space_group": "P4_2/mnm", "share_of_atoms": 0.25, "formation_energy_eV_per_atom": -1.818, "structure_is_from": "the Materials Project"}], "energy_above_that_mixture_meV_per_atom": 35}, "structure": {"cell": {"a": 6.239, "b": 6.609, "c": 6.627}, "sites": [["Sn", "2a", 0, 0, 0], ["Sn", "4f", 0.2494, 0.5, 0], ["Ge", "2b", 0, 0.5, 0.5], ["O", "4g", 0, 0.3028, 0], ["O", "4h", 0, 0.2028, 0.5], ["O", "8m", 0.2675, 0, 0.1874]], "relaxed_in": "r²SCAN", "before_relaxation": {"source": "an ordered model of a disordered alloy, made by putting other elements into a structure from the Materials Project or the Crystallography Open Database and relaxing it with the learned potential PET-OMat", "space_group": "Immm", "cell": {"a": 6.315, "b": 6.719, "c": 6.737}, "sites": [["Sn", "2a", 0, 0, 0], ["Sn", "4f", 0.2493, 0.5, 0], ["Ge", "2b", 0, 0.5, 0.5], ["O", "4g", 0, 0.3033, 0], ["O", "4h", 0, 0.2016, 0.5], ["O", "8m", 0.267, 0, 0.1867]]}}, "notes_on_the_results": {"notes": ["Through its 6 O, Sn1 shares edges with 2 Ge, and corners with 8 Sn (Sn–O–Sn 124 to 130°). Through its 6 O, Sn2 shares edges with 2 Sn, and corners with 4 Sn (Sn–O–Sn 124 to 130°) and 4 Ge. Through its 6 O, Ge shares edges with 2 Sn, and corners with 8 Sn.", "No moments survive from a start with parallel spins.", "The band gap is direct, at Γ."]}, "run_times": {"relaxation_and_ground_state": ["The learned potential PET-MAD, first guess at the structure, which DFT may not use (12 atoms): 12 s on 4 vCPUs (Intel Xeon).", "r²SCAN single point, 3 runs (12 atoms): from 5 s (45 k-points) to 11 s (256 k-points) on 4 vCPUs (AMD EPYC), summing to 24 s.", "r²SCAN relaxation (12 atoms, 4×4×4 k-mesh, 5 steps): 7 s on 4 vCPUs (AMD EPYC).", "r²SCAN single point with band energies, 2 runs (12 atoms, 4×4×4 k-mesh): 6 s (bands at 4 k-points) and 10 s (bands at 107 k-points) on 4 vCPUs (AMD EPYC).", "r²SCAN+SOC single point with band energies (12 atoms, 45 k-points, bands at 8 k-points): 11 s on 4 vCPUs (AMD EPYC).", "Together these used 4.7 vCPU-minutes."]}}